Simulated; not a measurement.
{"series": "B on In in In₂O₃", "what_changes": "the dopant's concentration, and with it the shape of its ordered array", "about": "These values are gathered from the members' own records, and the series may have further members that aren't given here. A pair of members is compared in the methods that have both. The methods disagree on it if two put it in opposite orders, each by more than any stated margin, and it's otherwise too close to tell if one is within that margin. Signs are counted likewise. A percentage is null where the mean size is within the margin. Agreement between methods doesn't show that they're right.", "quantities": [{"quantity": "free electrons for each dopant, with holes negative", "methods_and_checks": ["Plane-wave PAW calculations in VASP 6.6.1 (our patched build) of ordered supercells with the undoped lattice, on r²SCAN's structures (with rVV10 in a layered host), with no spin–orbit coupling. Our own script unfolds their bands onto the host's."], "members": [{"member": "1.56% of the In sites (4.8×10²⁰ cm⁻³)", "note": "It takes the site In 24d, beside 6 O. It lowers its site's symmetry to the point group 1. Another site or form lies close, and the other methods might prefer it. In r²SCAN, TASK and LAK other states lie between the host's edges, so the cell's own gap is narrower.", "r²SCAN": 0.0, "TASK": 0.0, "LAK": 0.0}, {"member": "3.12% of the In sites (9.5×10²⁰ cm⁻³)", "note": "It takes the site In 24d, beside 6 O. It lowers its site's symmetry to the point group 1. Another site or form lies close, and the other methods might prefer it. In HSE06, r²SCAN, TASK and LAK other states lie between the host's edges, so the cell's own gap is narrower.", "HSE06": 0.0, "r²SCAN": 0.0, "TASK": 0.0, "LAK": 0.0}, {"member": "6.25% of the In sites (1.9×10²¹ cm⁻³)", "note": "It takes the site In 24d, beside 6 O. It lowers its site's symmetry to the point group 1. Another site or form lies close, and the other methods might prefer it. In HSE06, r²SCAN, TASK and LAK other states lie between the host's edges, so the cell's own gap is narrower.", "HSE06": 0.0, "r²SCAN": 0.0, "TASK": 0.0, "LAK": 0.0}], "agreement": {"margin": 0.15, "all methods": {"on_each_member's_sign": {"agree": 0, "disagree": 0, "too_close_to_tell": 3}, "on_each_pair's_order": {"agree": 0, "disagree": 0, "too_close_to_tell": 3}}, "TASK against r²SCAN": {"on_each_member's_sign": {"agree": 0, "disagree": 0, "too_close_to_tell": 3}, "on_each_pair's_order": {"agree": 0, "disagree": 0, "too_close_to_tell": 3}, "mean_difference": 0.0, "mean_absolute_difference_as_percent_of_the_mean_size": null, "mean_absolute_difference_in_changes_between_members_as_percent_of_their_mean_size": null}, "LAK against r²SCAN": {"on_each_member's_sign": {"agree": 0, "disagree": 0, "too_close_to_tell": 3}, "on_each_pair's_order": {"agree": 0, "disagree": 0, "too_close_to_tell": 3}, "mean_difference": 0.0, "mean_absolute_difference_as_percent_of_the_mean_size": null, "mean_absolute_difference_in_changes_between_members_as_percent_of_their_mean_size": null}, "HSE06 against r²SCAN": {"on_each_member's_sign": {"agree": 0, "disagree": 0, "too_close_to_tell": 2}, "on_each_pair's_order": {"agree": 0, "disagree": 0, "too_close_to_tell": 1}, "mean_difference": 0.0, "mean_absolute_difference_as_percent_of_the_mean_size": null, "mean_absolute_difference_in_changes_between_members_as_percent_of_their_mean_size": null}}}, {"quantity": "the gap between the cell's own filled and empty bands, at the undoped lattice, in eV", "methods_and_checks": ["Plane-wave PAW calculations in VASP 6.6.1 (our patched build) of ordered supercells with the undoped lattice, on r²SCAN's structures (with rVV10 in a layered host), with no spin–orbit coupling. Our own script unfolds their bands onto the host's. It's over the k-points that were run, and counts the dopant's own bands. It's negative where they overlap, and isn't given where the carriers are clearly free or a band is partly filled. "], "members": [{"member": "1.56% of the In sites (4.8×10²⁰ cm⁻³)", "note": "It takes the site In 24d, beside 6 O. It lowers its site's symmetry to the point group 1. Another site or form lies close, and the other methods might prefer it. In r²SCAN, TASK and LAK other states lie between the host's edges, so the cell's own gap is narrower.", "r²SCAN": 1.29, "TASK": 2.274, "LAK": 1.512}, {"member": "3.12% of the In sites (9.5×10²⁰ cm⁻³)", "note": "It takes the site In 24d, beside 6 O. It lowers its site's symmetry to the point group 1. Another site or form lies close, and the other methods might prefer it. In HSE06, r²SCAN, TASK and LAK other states lie between the host's edges, so the cell's own gap is narrower.", "HSE06": 2.32, "r²SCAN": 1.31, "TASK": 2.3, "LAK": 1.523}, {"member": "6.25% of the In sites (1.9×10²¹ cm⁻³)", "note": "It takes the site In 24d, beside 6 O. It lowers its site's symmetry to the point group 1. Another site or form lies close, and the other methods might prefer it. In HSE06, r²SCAN, TASK and LAK other states lie between the host's edges, so the cell's own gap is narrower.", "HSE06": 2.375, "r²SCAN": 1.366, "TASK": 2.362, "LAK": 1.569}], "agreement": {"margin": 0.01, "all methods": {"on_each_member's_sign": {"agree": 3, "disagree": 0}, "on_each_pair's_order": {"agree": 3, "disagree": 0}}, "TASK against r²SCAN": {"on_each_member's_sign": {"agree": 3, "disagree": 0}, "on_each_pair's_order": {"agree": 3, "disagree": 0}, "mean_difference": 0.99, "mean_absolute_difference_as_percent_of_the_mean_size": 74.9, "mean_absolute_difference_in_changes_between_members_as_percent_of_their_mean_size": 15.8}, "LAK against r²SCAN": {"on_each_member's_sign": {"agree": 3, "disagree": 0}, "on_each_pair's_order": {"agree": 3, "disagree": 0}, "mean_difference": 0.213, "mean_absolute_difference_as_percent_of_the_mean_size": 16.1, "mean_absolute_difference_in_changes_between_members_as_percent_of_their_mean_size": 25.0}, "HSE06 against r²SCAN": {"on_each_member's_sign": {"agree": 2, "disagree": 0}, "on_each_pair's_order": {"agree": 1, "disagree": 0}, "mean_difference": 1.01, "mean_absolute_difference_as_percent_of_the_mean_size": 75.4, "mean_absolute_difference_in_changes_between_members_as_percent_of_their_mean_size": 1.8}}}, {"quantity": "the change in the gap between the host's band edges, at the undoped lattice, in eV", "methods_and_checks": ["Plane-wave PAW calculations in VASP 6.6.1 (our patched build) of ordered supercells with the undoped lattice, on r²SCAN's structures (with rVV10 in a layered host), with no spin–orbit coupling. Our own script unfolds their bands onto the host's. None of these functionals has the carriers' dynamical screening, which narrows a real doped crystal's gap, and only the hybrid has part of their exchange. The gap's narrowing by carriers missed our check: for Si in β-Ga₂O₃ and Zn in GaAs, HSE06 gave only about 12% of that inferred from measurements, and the meta-GGAs about 5%. For 11 isovalent dopants in tetrahedral hosts and In₂O₃, HSE06's change of gap, with the lattice free, always had the measured sign, and a median error of 0.02 eV, or 18% (15 to 34% in the meta-GGAs). It missed our check on the differences between one host's dopants. The array's shape matters. For 147 dopants in two shapes of cell, scaled to one concentration, r²SCAN's change of gap differed by a median of 0.012 eV (28% of it), and for one in ten by over 0.04 eV, or more than its own size. The edges are the host's own, at 0.19 of the way from Γ to H and at Γ, and each is the mean of any states that the dopant splits, at one k-point of the cell. Its own states, a split-off one or another valley may lie further into the gap."], "members": [{"member": "1.56% of the In sites (4.8×10²⁰ cm⁻³)", "note": "It takes the site In 24d, beside 6 O. It lowers its site's symmetry to the point group 1. Another site or form lies close, and the other methods might prefer it. In r²SCAN, TASK and LAK other states lie between the host's edges, so the cell's own gap is narrower.", "r²SCAN": 0.003, "TASK": -0.003, "LAK": -0.008}, {"member": "3.12% of the In sites (9.5×10²⁰ cm⁻³)", "note": "It takes the site In 24d, beside 6 O. It lowers its site's symmetry to the point group 1. Another site or form lies close, and the other methods might prefer it. In HSE06, r²SCAN, TASK and LAK other states lie between the host's edges, so the cell's own gap is narrower.", "HSE06": -0.002, "r²SCAN": 0.016, "TASK": 0.012, "LAK": 0.004}, {"member": "6.25% of the In sites (1.9×10²¹ cm⁻³)", "note": "It takes the site In 24d, beside 6 O. It lowers its site's symmetry to the point group 1. Another site or form lies close, and the other methods might prefer it. In HSE06, r²SCAN, TASK and LAK other states lie between the host's edges, so the cell's own gap is narrower.", "HSE06": 0.031, "r²SCAN": 0.045, "TASK": 0.029, "LAK": 0.002}], "agreement": {"margin": 0.01, "all methods": {"on_each_member's_sign": {"agree": 0, "disagree": 0, "too_close_to_tell": 3}, "on_each_pair's_order": {"agree": 1, "disagree": 0, "too_close_to_tell": 2}}, "TASK against r²SCAN": {"on_each_member's_sign": {"agree": 2, "disagree": 0, "too_close_to_tell": 1}, "on_each_pair's_order": {"agree": 3, "disagree": 0}, "mean_difference": -0.00867, "mean_absolute_difference_as_percent_of_the_mean_size": 40.6, "mean_absolute_difference_in_changes_between_members_as_percent_of_their_mean_size": 28.6}, "LAK against r²SCAN": {"on_each_member's_sign": {"agree": 0, "disagree": 0, "too_close_to_tell": 3}, "on_each_pair's_order": {"agree": 1, "disagree": 0, "too_close_to_tell": 2}, "mean_difference": -0.022, "mean_absolute_difference_as_percent_of_the_mean_size": 103.1, "mean_absolute_difference_in_changes_between_members_as_percent_of_their_mean_size": 76.2}, "HSE06 against r²SCAN": {"on_each_member's_sign": {"agree": 1, "disagree": 0, "too_close_to_tell": 1}, "on_each_pair's_order": {"agree": 1, "disagree": 0}, "mean_difference": -0.016, "mean_absolute_difference_as_percent_of_the_mean_size": 52.5, "mean_absolute_difference_in_changes_between_members_as_percent_of_their_mean_size": 13.8}}}, {"quantity": "the change in the gap once the lattice is free, in eV", "methods_and_checks": ["Plane-wave PAW calculations in VASP 6.6.1 (our patched build) of ordered supercells with the undoped lattice, on r²SCAN's structures (with rVV10 in a layered host), with no spin–orbit coupling. Our own script unfolds their bands onto the host's. None of these functionals has the carriers' dynamical screening, which narrows a real doped crystal's gap, and only the hybrid has part of their exchange. The gap's narrowing by carriers missed our check: for Si in β-Ga₂O₃ and Zn in GaAs, HSE06 gave only about 12% of that inferred from measurements, and the meta-GGAs about 5%. For 11 isovalent dopants in tetrahedral hosts and In₂O₃, HSE06's change of gap, with the lattice free, always had the measured sign, and a median error of 0.02 eV, or 18% (15 to 34% in the meta-GGAs). It missed our check on the differences between one host's dopants. The array's shape matters. For 147 dopants in two shapes of cell, scaled to one concentration, r²SCAN's change of gap differed by a median of 0.012 eV (28% of it), and for one in ten by over 0.04 eV, or more than its own size. The edges are the host's own, at 0.19 of the way from Γ to H and at Γ, and each is the mean of any states that the dopant splits, at one k-point of the cell. Its own states, a split-off one or another valley may lie further into the gap. To that is added the undoped host's change of gap, in r²SCAN, under the strain that would free the doped cell."], "members": [{"member": "1.56% of the In sites (4.8×10²⁰ cm⁻³)", "note": "It takes the site In 24d, beside 6 O. It lowers its site's symmetry to the point group 1. Another site or form lies close, and the other methods might prefer it. In r²SCAN, TASK and LAK other states lie between the host's edges, so the cell's own gap is narrower.", "r²SCAN": 0.017, "TASK": 0.012, "LAK": 0.007}, {"member": "3.12% of the In sites (9.5×10²⁰ cm⁻³)", "note": "It takes the site In 24d, beside 6 O. It lowers its site's symmetry to the point group 1. Another site or form lies close, and the other methods might prefer it. In HSE06, r²SCAN, TASK and LAK other states lie between the host's edges, so the cell's own gap is narrower.", "HSE06": 0.024, "r²SCAN": 0.042, "TASK": 0.038, "LAK": 0.03}, {"member": "6.25% of the In sites (1.9×10²¹ cm⁻³)", "note": "It takes the site In 24d, beside 6 O. It lowers its site's symmetry to the point group 1. Another site or form lies close, and the other methods might prefer it. In HSE06, r²SCAN, TASK and LAK other states lie between the host's edges, so the cell's own gap is narrower.", "HSE06": 0.078, "r²SCAN": 0.093, "TASK": 0.077, "LAK": 0.05}], "agreement": {"margin": 0.01, "all methods": {"on_each_member's_sign": {"agree": 2, "disagree": 0, "too_close_to_tell": 1}, "on_each_pair's_order": {"agree": 3, "disagree": 0}}, "TASK against r²SCAN": {"on_each_member's_sign": {"agree": 3, "disagree": 0}, "on_each_pair's_order": {"agree": 3, "disagree": 0}, "mean_difference": -0.00833, "mean_absolute_difference_as_percent_of_the_mean_size": 16.4, "mean_absolute_difference_in_changes_between_members_as_percent_of_their_mean_size": 15.8}, "LAK against r²SCAN": {"on_each_member's_sign": {"agree": 2, "disagree": 0, "too_close_to_tell": 1}, "on_each_pair's_order": {"agree": 3, "disagree": 0}, "mean_difference": -0.0217, "mean_absolute_difference_as_percent_of_the_mean_size": 42.8, "mean_absolute_difference_in_changes_between_members_as_percent_of_their_mean_size": 43.4}, "HSE06 against r²SCAN": {"on_each_member's_sign": {"agree": 2, "disagree": 0}, "on_each_pair's_order": {"agree": 1, "disagree": 0}, "mean_difference": -0.0165, "mean_absolute_difference_as_percent_of_the_mean_size": 24.4, "mean_absolute_difference_in_changes_between_members_as_percent_of_their_mean_size": 5.9}}}, {"quantity": "the lattice's mean linear strain over the dopants' density, in Å³", "methods_and_checks": ["r²SCAN in VASP 6.6.1 (our patched build): the stress of an ordered supercell, relaxed at the undoped lattice, over the host's stiffness. Against measured lattices, for 17 dopants in Si, Ge, diamond, GaAs, GaSb and two oxides, the median error in the strain over the dopants' density was 0.25 Å³, or 9%, with every sign right, which passed our check. In those oxides, Nb's in SrTiO₃ was 1% too large, and Sn's in In₂O₃ 37% too small. It has no layered host."], "members": [{"member": "1.56% of the In sites (4.8×10²⁰ cm⁻³)", "note": "It takes the site In 24d, beside 6 O. It lowers its site's symmetry to the point group 1. Another site or form lies close, and the other methods might prefer it. In r²SCAN, TASK and LAK other states lie between the host's edges, so the cell's own gap is narrower.", "r²SCAN": -1.78}, {"member": "3.12% of the In sites (9.5×10²⁰ cm⁻³)", "note": "It takes the site In 24d, beside 6 O. It lowers its site's symmetry to the point group 1. Another site or form lies close, and the other methods might prefer it. In HSE06, r²SCAN, TASK and LAK other states lie between the host's edges, so the cell's own gap is narrower.", "r²SCAN": -1.62}, {"member": "6.25% of the In sites (1.9×10²¹ cm⁻³)", "note": "It takes the site In 24d, beside 6 O. It lowers its site's symmetry to the point group 1. Another site or form lies close, and the other methods might prefer it. In HSE06, r²SCAN, TASK and LAK other states lie between the host's edges, so the cell's own gap is narrower.", "r²SCAN": -1.47}]}]}